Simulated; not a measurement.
{"formula": "Bi3Mn4O12(NO3)", "space_group": "P312", "property": "band gap and magnetic moments under pressure", "method": {"name": "r²SCAN+U+rVV10 (U = 1.7 eV on Mn), from cells of slightly less and more volume with the shape and atoms relaxed, at 0 K", "program": "dft", "known_error": "In our tests of r²SCAN on nine mostly stiff crystals without moments, the gap's dE/d ln V was on average 1.0 eV from the measured one and its dE/dP 7 meV per GPa, though a soft crystal's error per GPa can be many times that, and those tests say nothing of a magnet's slopes."}, "notes": ["Its molecules, chains or layers are only weakly bound to one another, so the modulus, and any slope per GPa, is rough.", "The slopes leave out spin–orbit coupling, which can change them.", "The remaining notes are on the crystal's structure and ground state.", "In our tests on oxides, the gap in r²SCAN with a U missed measured ones by 0.5 eV on average, and was about as often too wide as too narrow.", "With spin–orbit coupling a gap in r²SCAN+U+rVV10 is usually too narrow, so it needn't be nearer the real one than the gap without.", "r²SCAN+U+rVV10 can choose the wrong magnetic order, or give one to a crystal that really has none."], "caution": "Some of these results are doubtful; see the notes after them.", "values": {"gap_slope_with_pressure_meV_per_GPa": null, "gap_slope_with_log_volume_eV": null, "least_direct_gap_slope_with_log_volume_eV": null, "log_moment_slope_with_log_volume": 0.24, "hydrostatic_bulk_modulus_GPa": 93.5}, "structure": {"cell": {"a": 4.961, "c": 13.037}, "sites": [["Bi", "1a", 0, 0, 0], ["Bi", "2g", 0, 0, 0.3565], ["Mn", "2h", "1/3", "2/3", 0.1862], ["Mn", "2i", "2/3", "1/3", 0.1866], ["N", "1d", "1/3", "2/3", 0.5], ["O", "3k", 0.4792, 0.5208, 0.5], ["O", "6l", 0.0008, 0.3634, 0.7297], ["O", "6l", 0.3762, 0.0003, 0.1093]], "relaxed_in": "r²SCAN+U+rVV10 (U = 1.7 eV on Mn)", "starting_structure": "a calculated one from the Open Quantum Materials Database"}, "ground_state": {"method": "r²SCAN+U+rVV10", "program": "dft", "energy_above_hull_meV_per_atom": 0, "band_gap_eV": 1.58, "band_gap_with_spin_orbit_eV": 1.46, "magnetic_order": "antiferromagnetic"}, "notes_on_the_results": {"notes": ["With 2% less and more volume (steps of 0.02 in ln V), and the shape and atoms relaxed, in the same magnetic order, the pressure changes by +2.02 and −1.72 GPa, which is a bulk modulus of 93.5 GPa. Each 1% of volume changes a by 0.19% and c by 0.62%.", "The r²SCAN+U+rVV10 gap changes by −23 meV when squeezed and by +14 meV when stretched. Those make no single slope. The squeezed side alone gives a dE/d ln V of 1.14 eV and the stretched side 0.70, and neither counts as a result.", "The least direct gap changes by −23 meV when squeezed and by +14 meV when stretched. Those make no single slope. The squeezed side alone gives a dE/d ln V of 1.14 eV and the stretched side 0.70, and neither counts as a result.", "The integral of the spin density's size, which is 0.56 μB per atom, changes by −0.48% when squeezed and by +0.46% when stretched, so d ln m/d ln V is 0.24.", "The remaining notes are on the crystal's structure and ground state.", "In rougher runs, whose k-points may differ, another magnetic order lies only 2.8 meV per Mn above the one that is given, and has a gap in r²SCAN+U+rVV10 that is about 0.4 eV wider.", "The ground state's band edges weren't searched for again with spin–orbit coupling, so its gap with that may be too wide."]}, "run_times": {"this_property": ["r²SCAN+U+rVV10 relaxation in a fixed cell, 7 runs (46 atoms, 84 k-points, spin-polarised): from 79 s (1 step) to 5.0 min (7 steps) on 16 vCPUs, summing to 23 min.", "r²SCAN+U+rVV10 single point with band energies, 3 runs (46 atoms, 84 k-points, spin-polarised): from 61 s (bands at 28 k-points) to 88 s (bands at 23 k-points) on 16 vCPUs, summing to 3.8 min.", "Together these used 7.2 vCPU-hours."]}}